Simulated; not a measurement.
{"formula": "EuIn4", "space_group": "C2/m", "property": "relaxed structure and formation energy", "method": {"name": "r²SCAN", "program": "dft", "known_error": "On alloys and other crystals with few anions or none in our tests, it missed measured formation enthalpies by 0.05 eV per atom and volumes by 1.5% on average. Its competing phases and elements may have used one too. Put on one zero, their energies agreed within 0.13 meV per atom in nine of ten, but about one magnetic run in fifty ended in another state."}, "notes": ["The hull is built from a list of measured and predicted phases of these elements, in the same method. Most of those were relaxed by a learned potential and then loosely by DFT, which in a few left the potential's cell as it was.", "The states at the Fermi level are averaged over about 0.1 eV.", "A label such as In1 counts that element's sites, in the structure's order.", "r²SCAN puts Eu's filled 4f levels too high, which narrows the gap of a compound of divalent Eu or closes it, and its volume can be 5% too small.", "r²SCAN can choose the wrong magnetic order in a metal."], "caution": "Some of these results are doubtful; see the notes after them.", "values": {"formation_energy_eV_per_atom": -0.406, "energy_above_hull_meV_per_atom": 0, "cohesive_energy_eV_per_atom": 2.76, "band_gap_eV": 0.0, "states_at_fermi_level_per_eV_per_atom": 0.37, "unenhanced_sommerfeld_coefficient_mJ_per_K2_per_mol_of_atoms": 0.88, "density_g_per_cm3": 7.3, "volume_Å3_per_atom": 27.82, "magnetic_order": "ferromagnetic", "kind_of_order_is_decided_in_this_method": false, "net_moment_μB_per_formula_unit": 7.08, "dimensions_of_bonding": 3, "is_polar": false, "nearest_neighbours_Å": {"In–In": 2.87, "Eu–In": 3.39}, "neighbours": {"Eu": "14 In at 3.39 to 4.04 Å and 1 Eu at 4.19 Å", "In1": "4 In (2 at 2.91, 1 at 2.96 and 1 at 3.13 Å) and 4 Eu (3 at 3.50 and 1 at 3.80 Å) [2 more In at 3.71 Å]", "In2": "6 In (3 at 2.96, 1 at 3.13 and 2 at 3.46 Å) and 3 Eu (1 at 3.39 and 2 at 3.58 Å)", "In3": "5 In at 2.90 to 3.13 Å and 5 Eu (2 at 3.52, 2 at 3.55 and 1 at 4.04 Å)", "In4": "5 In at 2.87 to 3.13 Å and 2 Eu at 3.57 Å"}, "lowest_mixture_of_other_formulas": [{"formula": "Eu3In11", "space_group": "Immm", "share_of_atoms": 0.933, "formation_energy_eV_per_atom": -0.425, "structure_is_by_analogy": true}, {"formula": "In", "share_of_atoms": 0.067}], "energy_above_that_mixture_meV_per_atom": -9}, "measured": ["Measured at an unlisted temperature: a = 11.928 Å, b = 5.099 Å, c = 9.865 Å and β = 114.56° (Zeitschrift für Kristallographie 190, 295, 1990; COD 8103656). The relaxed volume is 1.9% larger. In the measured cell, the relaxed fractional coordinates put every atom within 0.26 Å of its measured place. One In atom's 5 nearest In in the measured crystal lie at a mean of 3.08 Å, and in the relaxed one the same atoms lie at a mean of 3.23 Å. Either the calculation or the measurement may be at fault, since published coordinates are often much less sure than the cell.", "Measured: volume 27.29 Å³/atom (diffraction)."], "structure": {"cell": {"a": 12.458, "b": 4.905, "c": 9.81, "beta": 111.87}, "sites": [["Eu", "4i", 0.1452, 0, 0.1967], ["In", "4i", 0.1727, 0, 0.8547], ["In", "4i", 0.177, 0, 0.5549], ["In", "4i", 0.4264, 0, 0.0846], ["In", "4i", 0.4393, 0, 0.599]], "relaxed_in": "r²SCAN", "before_relaxation": {"source": "a measured one from the Crystallography Open Database", "space_group": "C2/m", "cell": {"a": 11.928, "b": 5.099, "c": 9.865, "beta": 114.56}, "sites": [["Eu", "4i", 0.1651, 0, 0.2068], ["In", "4i", 0.1536, 0, 0.8466], ["In", "4i", 0.1546, 0, 0.5513], ["In", "4i", 0.4227, 0, 0.0758], ["In", "4i", 0.4382, 0, 0.6034]]}}, "notes_on_the_results": {"notes": ["DFT reaches this structure both by itself and after a learned potential has taken the relaxation's first steps. No distortion of lower symmetry was looked for, except any that an order of spins or orbitals brings, so the crystal may be unstable against one.", "The formation energy is relative to distorted bcc Eu (antiferromagnetic in r²SCAN) and tetragonal In.", "Learned potentials relaxed some other structures of this formula and put them higher, and DFT didn't calculate them, so one may still be lower.", "The magnetic order is undecided, since the lowest states are too close to rank with confidence."]}, "run_times": {"relaxation_and_ground_state": ["r²SCAN single point, 2 runs (10 atoms, spin-polarised): 18 s (50 k-points) and 23 s (36 k-points) on 4 vCPUs (AMD EPYC).", "r²SCAN single point, 16 runs (spin-polarised): from 8 s (10 atoms, 120 k-points, light settings) to 51 s (20 atoms, 192 k-points) on 16 vCPUs (AMD EPYC), summing to 5.2 min.", "r²SCAN relaxation, 5 runs (spin-polarised): from 13 s (10 atoms, 64 k-points, 3 steps) to 91 s (20 atoms, 192 k-points, 6 steps) on 16 vCPUs (AMD EPYC), summing to 3.8 min.", "r²SCAN single point with band energies (10 atoms, 384 k-points, bands at 252 k-points, spin-polarised): 62 s on 16 vCPUs (AMD EPYC).", "Together these used 2.7 vCPU-hours."]}}